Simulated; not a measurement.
{"formula": "Pb2HgO2(SO4)", "space_group": "P-1", "property": "spin–orbit splittings at the band edges", "method": {"name": "r²SCAN with spin–orbit coupling", "program": "dft", "known_error": "In our tests on 11 semiconductors with no atom heavier than tellurium, r²SCAN's split-off energies were typically 5% under the measured ones (in Carrier and Wei, arXiv:cond-mat/0403409), while its gaps are usually too narrow, and its spin splittings have had only one test against measurement (Sakano et al., arXiv:1205.3005)."}, "notes": ["The bands, and so the gap, were made self-consistent with spin–orbit coupling, with no atom moved.", "The crystal has an inversion, which with time reversal keeps every level twofold, so no band's spins are split.", "Coordinates of k are in the reciprocal axes of the conventional cell.", "The remaining notes are on the crystal's structure and ground state.", "The gap in r²SCAN+rVV10 is typically 20 to 30% too narrow, by our tests."], "caution": "The crystal's structure or ground state is in some doubt; see the notes after the results.", "structure": {"cell": {"a": 6.449, "b": 7.037, "c": 7.637, "alpha": 98.6, "beta": 91.23, "gamma": 110.35}, "sites": [["Pb", "2i", 0.1817, 0.2541, 0.4243], ["Pb", "2i", 0.208, 0.2635, 0.8937], ["Hg", "2i", 0.3207, 0.7905, 0.3424], ["S", "2i", 0.2992, 0.7433, 0.8259], ["O", "2i", 0.0631, 0.8902, 0.3571], ["O", "2i", 0.1332, 0.5532, 0.7224], ["O", "2i", 0.1914, 0.8966, 0.8754], ["O", "2i", 0.3783, 0.688, -0.0111], ["O", "2i", 0.417, 0.2991, 0.6636], ["O", "2i", 0.5121, 0.1718, 0.2808]], "relaxed_in": "r²SCAN+rVV10", "starting_structure": "a calculated one from the Open Quantum Materials Database"}, "values": {"r²SCAN_gap_without_the_coupling_eV": 3.02, "r²SCAN_gap_with_the_coupling_eV": 2.92, "valence_top_at": "near k = (0.54, −0.21, 0)", "conduction_bottom_at": "zone-boundary point k = (0, 0.5, 0)", "valence_spin_splitting_meV": 0, "valence_spin_splitting_coefficient_α_eV_Å": 0, "conduction_spin_splitting_meV": 0, "conduction_spin_splitting_coefficient_α_eV_Å": 0}, "ground_state": {"method": "r²SCAN+rVV10", "program": "dft", "energy_above_hull_meV_per_atom": 0, "magnetic_order": "none"}, "notes_on_the_results": {"notes": ["Without the coupling, neither edge is a threefold level that lies clear of the other bands, so no split-off energy is given.", "The remaining notes are on the crystal's structure and ground state.", "The crystal's relaxation moved far from the starting structure."]}, "run_times": {"this_property": ["r²SCAN single point (20 atoms, 36 k-points): 27 s on 4 vCPUs (Intel Xeon).", "r²SCAN single point (20 atoms, 144 k-points): 16 s on 16 vCPUs (AMD EPYC).", "r²SCAN single point with band energies, 3 runs (20 atoms, 36 k-points): from 7 s (bands at 15 k-points) to 12 s (bands at 125 k-points) on 16 vCPUs (AMD EPYC), summing to 29 s.", "r²SCAN+SOC single point with band energies (20 atoms, 36 k-points, with a search for the band edges over many further k-points): 24 s on 16 vCPUs (AMD EPYC).", "Together these used 20 vCPU-minutes."]}}